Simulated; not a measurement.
{"formula": "Mo2AlC", "space_group": "R3m", "property": "orbital make-up of the electronic states", "method": {"name": "r²SCAN, with Löwdin's projections of the states", "program": "our DFT code", "known_error": "In our tests on 61 crystals, our DFT code and VASP agreed within 0.05 eV on a centre and 1 point on a share nine times in ten, but another choice of orbitals often changes a share by 10 to 60% of itself, and typically moves a centre by 0.1 eV, or by 0.3 for an early metal's d and 0.7 for a metal's p."}, "notes": ["Our DFT code projects the states on free atoms' orbitals, made orthogonal by Löwdin's method, and our own script averages over energy, so counts and shares are approximate.", "A shell's centre is the mean energy of the middle 80% of its filled states, over all its element's atoms, and its marks are the means around their 10% and 90% points. Its count includes its share of the bonds, so a formally empty shell has one too.", "Energies are from the Fermi level, and states are counted down to −17 eV. A shell may have gaps between its marks, so its centre is a mean and needn't be a level. Weight in a distant band can pull a mark far out, and the centre too.", "Densities of states are of both spins, and are converged to about 5%, except beside narrow peaks and in dips. Those at the Fermi level are averaged over about 0.1 eV, so beside a steep edge they take in its tail.", "The rest of the states lies in shells that aren't named, such as most elements' outer s, or in no orbital, as between the atoms. Most metals' empty p shells aren't projected on, so their neighbours' counts and shares take in part of that weight."], "caution": "The crystal's structure or ground state is in some doubt; see the notes after the results.", "structure": {"cell": {"a": 3.004, "c": 20.296}, "sites": [["Mo", "3a", 0, 0, 0], ["Mo", "3a", 0, 0, 0.2145], ["Al", "3a", 0, 0, 0.4394], ["C", "3a", 0, 0, 0.6071]], "relaxed_in": "r²SCAN", "starting_structure": "a calculated one from the Alexandria database"}, "values": {"filled_shells": {"Mo 4d": {"electrons_per_atom": 5.2, "centre_eV": -3.52, "lower_mark_eV": -7.7, "upper_mark_eV": -0.6}, "Al 3p": {"electrons_per_atom": 2.1, "centre_eV": -3.82, "lower_mark_eV": -7.6, "upper_mark_eV": -1.8}, "C 2p": {"electrons_per_atom": 3.0, "centre_eV": -5.79, "lower_mark_eV": -7.2, "upper_mark_eV": -3.8}}, "states_at_the_fermi_level_per_eV_per_atom": 0.45, "mean_states_per_eV_per_atom_in_ranges_from_the_fermi_level": {"−1.5 to 0 eV": 0.42, "−0.3 to 0 eV": 0.51, "0 to 0.3 eV": 0.62, "0 to 1.5 eV": 0.75}, "shares_at_the_fermi_level_percent": {"Mo 4d": 86, "Al 3p": 6, "C 2p": 3, "the rest": 4}, "states_at_the_fermi_level_per_eV_per_atom_of_its_element": {"Mo 4d": 0.78, "Al 3p": 0.11, "C 2p": 0.06}}, "ground_state": {"method": "r²SCAN", "program": "our DFT code", "energy_above_hull_meV_per_atom": 77, "magnetic_order": "none"}, "notes_on_the_results": {"notes": ["Within 1.5 eV of the Fermi level the density of states, per eV and atom and averaged over about 0.1 eV, is highest (1.15) at +0.95 eV. Within 1.5 eV of the Fermi level it is lowest (0.31) at the lower end of that range.", "The remaining notes are on the crystal's structure and ground state.", "Another structure of this formula, one built by analogy with a form of Mo₂GaC, in space group P6_3/mmc, lies 12 meV per atom below the crystal."]}, "run_times": {"this_property": ["Our DFT code, r²SCAN single point with density of states (4 atoms, 14×14×14 k-mesh, 25×25×25 k-mesh for the density of states): 17 s on 16 vCPUs (AMD EPYC)."]}}